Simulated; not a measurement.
{"formula": "RbNdTe2", "space_group": "R-3m", "property": "Seebeck coefficient against doping and temperature", "of": {"carriers": "electrons"}, "method": {"name": "Boltzmann equation at a constant relaxation time, on r²SCAN's bands with spin–orbit coupling and without rVV10", "program": "VASP 6.6.1 and BoltzTraP2 26.3.1", "known_error": "In our only tests with gaps over 1 eV in r²SCAN, on three oxides and TiCoSb, whose gaps reach 2.2 eV, it fell short of all 14 measured coefficients, typically by a third. Our checks add no k-points between the lines that a note describes, so a value can occasionally be off by several times what they show, above all where many bands cross near an edge, as in a supercell."}, "notes": ["The bands are VASP's, with its own PAW files, since our DFT code can't give spin–orbit coupling with the PAW files that we made to hold 4f in the core. So their gap without the coupling can differ from the ground state's.", "Each mass is that of one parabolic band with as many electrons and the same conductivity or Seebeck coefficient.", "The values without an axis are for grains of all orientations side by side.", "While one sign of carrier conducts, the coefficient depends on how the relaxation time changes with energy, and not on its length. The second set of values has scattering in proportion to the density of states, which in doped crystals missed measurements by more, nearly always falling short, and sometimes had the wrong sign.", "The highest power factor is sought among the dopings of 10¹⁷ to 10²¹ per cm³ that give the coefficient the carriers' own sign, and leave the Fermi level within 0.5 eV of the gap.", "Doping only moves the Fermi level in the static crystal's bands, which is crude at 10²¹ per cm³. Phonon drag and polarons are left out, and whether the crystal can be so doped or so heated isn't calculated.", "The remaining notes are on the crystal's structure and ground state.", "Nd is calculated as trivalent, with its 4f electrons held in the core, so their moment and levels are left out. Its PAW file is pslibrary's, regenerated with an added f projector that was set by agreement with VASP.", "The gap in r²SCAN+rVV10 is typically 20 to 30% too narrow, by our tests.", "With spin–orbit coupling a gap in r²SCAN+rVV10 is usually too narrow, so it needn't be nearer the real one than the gap without.", "The ground state's values with spin–orbit coupling are our DFT code's without it, plus the changes that VASP finds in r²SCAN, since our DFT code can't add it with our PAW files that hold 4f electrons in the core."], "caution": "The crystal's structure or ground state is in some doubt; see the notes after the results.", "structure": {"cell": {"a": 4.608, "c": 25.35}, "sites": [["Rb", "3a", 0, 0, 0], ["Nd", "3b", 0, 0, 0.5], ["Te", "6c", 0, 0, 0.2361]], "relaxed_in": "r²SCAN+rVV10", "starting_structure": "a measured one from the Crystallography Open Database"}, "values": {"net_doping_per_cm3": [1e+18, 1e+19, 1e+20, 1e+21], "seebeck_coefficient_microvolt_per_K": {"300 K": [-529, -332, -151, -44], "600 K": [-623, -425, -234, -85], "900 K": [-677, -481, -286, -118]}, "seebeck_coefficient_with_scattering_by_density_of_states_microvolt_per_K": {"300 K": [-480, -284, -110, -16], "600 K": [-568, -370, -181, -43], "900 K": [-615, -422, -229, -71]}, "seebeck_coefficient_by_axis_microvolt_per_K": {"a": {"300 K": [-530, -333, -153, -47], "600 K": [-626, -429, -238, -91], "900 K": [-683, -487, -293, -125]}, "c": {"300 K": [-525, -328, -147, -29], "600 K": [-610, -412, -219, -54], "900 K": [-653, -455, -259, -77]}}, "conductivity_over_relaxation_time_1e18_per_ohm_m_s": {"300 K": [0.056, 0.56, 5.5, 47], "600 K": [0.053, 0.53, 5.2, 45], "900 K": [0.049, 0.49, 4.8, 43]}, "conductivity_over_relaxation_time_by_axis_1e18_per_ohm_m_s": {"a": {"300 K": [0.066, 0.66, 6.4, 57], "600 K": [0.062, 0.62, 6.2, 56], "900 K": [0.06, 0.59, 5.9, 55]}, "c": {"300 K": [0.038, 0.38, 3.6, 25], "600 K": [0.033, 0.33, 3.2, 22], "900 K": [0.028, 0.28, 2.7, 20]}}, "undoped_seebeck_coefficient_microvolt_per_K": {"600 K": -43, "900 K": -114}, "undoped_seebeck_coefficient_with_scattering_by_density_of_states_microvolt_per_K": {"600 K": 645, "900 K": 355}, "undoped_seebeck_coefficient_by_axis_microvolt_per_K": {"a": {"600 K": 66, "900 K": -50}, "c": {"600 K": -747, "900 K": -531}}, "undoped_conductivity_over_relaxation_time_1e18_per_ohm_m_s": {"600 K": 2.6e-05, "900 K": 0.003}, "undoped_conductivity_over_relaxation_time_by_axis_1e18_per_ohm_m_s": {"a": {"600 K": 3.4e-05, "900 K": 0.0038}, "c": {"600 K": 1e-05, "900 K": 0.0012}}, "undoped_carriers_of_each_sign_per_cm3": {"600 K": 240000000000000.0, "900 K": 3.2e+16}, "fermi_level_above_the_conduction_band_bottom_eV": {"300 K": [-0.09, -0.03, 0.05, 0.24], "600 K": [-0.24, -0.12, 0.01, 0.23], "900 K": [-0.42, -0.24, -0.05, 0.21]}, "conductivity_mass_in_electron_masses": {"300 K": [0.5, 0.5, 0.51, 0.61], "600 K": [0.53, 0.54, 0.55, 0.63], "900 K": [0.57, 0.57, 0.58, 0.66]}, "seebeck_mass_in_electron_masses": {"300 K": [1.3, 1.3, 1.3, 1.5], "600 K": [1.4, 1.4, 1.4, 1.5], "900 K": [1.4, 1.4, 1.4, 1.5]}, "highest_power_factor_over_relaxation_time_1e10_W_per_m_K2_s": {"300 K": 13, "600 K": 35, "900 K": 61}, "doping_at_that_power_factor_per_cm3": {"300 K": 1e+20, "600 K": 4e+20, "900 K": 7e+20}, "seebeck_coefficient_at_that_power_factor_microvolt_per_K": {"300 K": -131, "600 K": -132, "900 K": -144}, "gap_of_these_bands_eV": 1.28}, "ground_state": {"method": "r²SCAN+rVV10", "program": "our DFT code", "energy_above_hull_meV_per_atom": 0, "magnetic_order_without_4f_moments": "none"}, "notes_on_the_results": {"notes": ["The bands have a gap of 1.28 eV, against a gap of 1.57 eV without spin–orbit coupling. The 4f electrons of Nd are held in the core. That leaves out their moments, which would scatter the carriers, and their levels, which may lie in the gap and trap them.", "Within 0.3 eV of their bottom, the conduction bands have minima at the zone-boundary point k = (0, 0.5, 1) (3 valleys). Here k is in the reciprocal axes of the conventional cell. Valleys with a barrier of under 15 meV between them count as one. Where two bands cross, the interpolation can make the crossing look like a valley.", "The sums count the calculated bands' states within 1.2 eV of the band edges, with BoltzTraP2's limit on the Fermi function's argument (fd._FD_XMAX) set to 60. For the second set, our script finds the mean squared velocity at each energy in bins of 0.005 meV, on up to eight randomly shifted k-meshes.", "BoltzTraP2 interpolated the bands from 401 k-points that symmetry leaves distinct, and misses further points near the edges by about 1 meV. The crystal's lattice planes lie up to 8.5 Å apart, so each k-point near a band edge was put on a line of 16 across the zone, at right angles to those planes. As a check, the sums were repeated with lines of half as many, and with a Fourier series that is smoother from one line to the next, each time with other random shifts. That changes the given tables of Seebeck coefficients and conductivities by 1% or less, with a coefficient's size taken as at least 86 μV/K and at most 500.", "The undoped values hang on the gap, and the coefficient above all on the assumption that electrons and holes have the same relaxation time. At 600 and 900 K the two sets disagree even in its sign, so the bands alone don't settle it. At 600 and 900 K they hold only for a perfect crystal, since a real one's defects can outnumber so few carriers. At 300 K so few carriers cross the gap that they aren't given.", "The remaining notes are on the crystal's structure and ground state.", "The ground state's band edges weren't searched for again with spin–orbit coupling, so its gap with that may be too wide."]}, "run_times": {"this_property": ["VASP, r²SCAN single point, 2 runs (4 atoms): 20 s (32 k-points, light settings) and 63 s (196 k-points) on 4 vCPUs (AMD EPYC).", "VASP, r²SCAN single point with band energies (4 atoms, 64 k-points, bands at 63 k-points): 94 s on 4 vCPUs (AMD EPYC).", "VASP, r²SCAN+SOC single point with band energies, 4 runs (4 atoms, 64 k-points): from 2.6 min (bands at 35 k-points) to 11 min (bands at 231 k-points) on 16 vCPUs, summing to 22 min.", "BoltzTraP2, band interpolation and Boltzmann transport, 3 runs (4 atoms, 6 bands): from 15 s to 17 s (both of those: 401 irreducible k-points) on 4 vCPUs (AMD EPYC), summing to 47 s.", "BoltzTraP2, band interpolation and search for valleys (4 atoms, 6 bands, 176 irreducible k-points): 5 s on 4 vCPUs (AMD EPYC).", "Together these used 6.0 vCPU-hours."]}}